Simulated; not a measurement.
{"formula": "Ba7Ca2Mn3Cr2O20", "space_group": "C2/m", "property": "band gap and magnetic moments under pressure", "method": {"name": "r²SCAN+U (U = 1.7 eV on Mn and 1 eV on Cr), from cells of slightly less and more volume with the shape and atoms relaxed, at 0 K", "program": "dft", "known_error": "In our tests of r²SCAN on nine mostly stiff crystals without moments, the gap's dE/d ln V was on average 1.0 eV from the measured one and its dE/dP 7 meV per GPa, though a soft crystal's error per GPa can be many times that, and those tests say nothing of a magnet's slopes."}, "notes": ["The remaining notes are on the crystal's structure and ground state.", "In our tests on oxides, the gap in r²SCAN with a U missed measured ones by 0.5 eV on average, and was about as often too wide as too narrow.", "r²SCAN+U can choose the wrong magnetic order, or give one to a crystal that really has none.", "With a U, an order of the d orbitals can distort a crystal far more than it really does."], "caution": "Some of these results are doubtful; see the notes after them.", "structure": {"cell": {"a": 10.091, "b": 5.83, "c": 17.488, "beta": 101.14}, "sites": [["Ba", "2a", 0, 0, 0], ["Ba", "4i", 0.1456, 0, 0.437], ["Ba", "4i", 0.2271, 0, 0.6801], ["Ba", "4i", 0.388, 0, 0.1652], ["Ca", "4i", 0.0739, 0, 0.2235], ["Mn", "2d", 0, 0.5, 0.5], ["Mn", "4i", 0.4508, 0, 0.3529], ["Cr", "4i", 0.303, 0, 0.909], ["O", "4i", 0.1317, 0, 0.8743], ["O", "4i", 0.278, 0, 0.293], ["O", "4i", 0.3289, 0, 0.0059], ["O", "4i", 0.3769, 0, 0.5698], ["O", "8j", 0.0072, 0.2708, 0.293], ["O", "8j", 0.0966, 0.2804, 0.5698], ["O", "8j", 0.1289, 0.2649, 0.1271]], "relaxed_in": "r²SCAN+U (U = 1.7 eV on Mn and 1 eV on Cr)", "starting_structure": "a calculated one from the Materials Project"}, "values": {"gap_slope_with_pressure_meV_per_GPa": -1.5, "gap_slope_with_log_volume_eV": 0.15, "least_direct_gap_slope_with_log_volume_eV": 0.14, "log_moment_slope_with_log_volume": 0.27, "hydrostatic_bulk_modulus_GPa": 95.2}, "ground_state": {"method": "r²SCAN+U", "program": "dft", "energy_above_hull_meV_per_atom": 0, "band_gap_eV": 0.63, "magnetic_order": "antiferromagnetic"}, "notes_on_the_results": {"notes": ["With 2% less and more volume (steps of 0.02 in ln V), and the shape and atoms relaxed, in the same magnetic order, the pressure changes by +1.99 and −1.81 GPa, which is a bulk modulus of 95.2 GPa. Each 1% of volume changes a by 0.36%, b by 0.36% and c by 0.28%, and the angles too.", "The r²SCAN+U gap changes by −3 meV when squeezed and by +3 meV when stretched, so dE/d ln V is 0.15 eV and dE/dP is −1.5 meV per GPa.", "The gap stays direct, so the least direct gap has nearly the same slope.", "The integral of the spin density's size, which is 0.37 μB per atom, changes by −0.54% when squeezed and by +0.54% when stretched, so d ln m/d ln V is 0.27.", "A slope of under 1 eV in the volume is within the method's error, so even its sign is unsure.", "The remaining notes are on the crystal's structure and ground state.", "The crystal's relaxation began in space group R-3m with 34 atoms in the primitive cell, and didn't keep that symmetry."]}, "run_times": {"this_property": ["r²SCAN+U relaxation in a fixed cell, 7 runs (68 atoms, 49 k-points, spin-polarised): from 2.2 min (4 steps) to 5.6 min (6 steps) on 16 vCPUs (Intel Xeon), summing to 24 min.", "r²SCAN+U single point with band energies, 3 runs (68 atoms, 49 k-points, bands at 37 k-points, spin-polarised): 2.2 to 3.0 min each on 16 vCPUs (Intel Xeon), summing to 7.6 min.", "Together these used 8.4 vCPU-hours."]}}